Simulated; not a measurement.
{"formula": "CsNaC2", "space_group": "Pbcm", "property": "effective masses", "method": {"name": "r²SCAN without spin–orbit coupling or phonons, as the bare bands' conductivity masses, averaged over each edge's carriers at 300 K", "program": "The DFT code and BoltzTraP2 26.3.1", "known_error": "We have no test on bands as narrow as its holes', whose masses depend strongly on the functional, and whose real carriers often hop as small polarons, while in our tests the electrons' masses of 12 semiconductors were 8% off HSE06's."}, "notes": ["A carrier's mass is the harmonic mean over directions.", "The distance to the next band is the least at one k-point, among the states within 0.1 eV of the edge.", "Coordinates of k are in the reciprocal axes of the conventional cell.", "The remaining notes are on the crystal's structure and ground state.", "The gap in r²SCAN is typically 20 to 30% too narrow, by our tests."], "caution": "Some of these results are doubtful; see the notes after them.", "values": {"electron_mass_mₑ": 0.85, "electron_masses_by_direction_mₑ": {"along c": 0.55, "along b": 0.59, "along a": 36}, "electron_density_of_states_mass_mₑ": 1.7, "effective_density_of_conduction_states_at_300_K_per_cm3": 5.5e+19, "conduction_bottom_at": "zone-boundary point k = (0.5, 0, 0)", "distance_to_the_next_conduction_band_eV": 0.18, "hole_mass_mₑ": 6.7, "hole_masses_by_direction_mₑ": {"along a": 3.3, "along b": 9.8, "along c": 23}, "hole_density_of_states_mass_mₑ": 11, "effective_density_of_valence_states_at_300_K_per_cm3": 8.6e+20, "valence_top_at": "near k = (0.5, 0.34, 0.02)", "distance_to_the_next_valence_band_eV": 0.0}, "structure": {"cell": {"a": 8.304, "b": 6.912, "c": 6.521}, "sites": [["Cs", "4d", 0.1562, 0.0417, 0.25], ["Na", "4c", 0.5398, 0.25, 0], ["C", "4d", 0.2483, 0.562, 0.25], ["C", "4d", 0.373, 0.459, 0.25]], "relaxed_in": "r²SCAN", "starting_structure": "a calculated one from the Materials Project"}, "ground_state": {"method": "r²SCAN", "program": "dft", "energy_above_hull_meV_per_atom": 167, "magnetic_order": "none"}, "notes_on_the_results": {"notes": ["HSE06 puts the conduction bottom near k = (0.33, 0, 0), so the electrons' masses may differ from these."]}, "run_times": {"this_property": ["r²SCAN single point with band energies, 5 runs (16 atoms, 36 k-points): from 9 s (bands at 36 k-points) to 21 s (bands at 320 k-points) on 16 vCPUs (AMD EPYC), summing to 74 s.", "r²SCAN single point with band energies (16 atoms, 36 k-points, bands at 1 k-point): 10 s on 4 vCPUs (AMD EPYC).", "BoltzTraP2, band interpolation and Boltzmann transport (16 atoms, 6 bands, 470 irreducible k-points): 4 s on 4 vCPUs (AMD EPYC).", "Together these used 21 vCPU-minutes."]}}